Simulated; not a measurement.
{"material": "amorphous SiO₂/largely crystalline HfO₂ with an oxide layer of 75% V and 25% Ta", "family": "dipole layers between amorphous silica and largely crystalline hafnia", "design": {"dopant": "Ta", "codopant": "V", "share": 75}, "added_cations_1e14_per_cm2": {"Ta": 1.81, "V": 5.44}, "method": "Learned potentials made this structure. NEP89 quenched the two films, and PET-MAD relaxed them, and then, with every mass set to 25 u, melted the middle of the stack at 5000 K, held it at 3200 K for 4.5 ps, cooled it to 1400 K in 9 ps and then to 100 K, and relaxed it. r²SCAN at 500 eV (PAW, Γ point, dipole correction) then relaxed it for up to 12 steps, towards 0.12 eV/Å. Atoms tagged 0 stayed where the potentials put them, and those tagged 2 moved as one body. The undoped stacks' and crystalline oxides' values were calculated beforehand in the DFT code, with the same PAW files. A threshold shift is the vacuum step of a blank, which is the same stack with a layer of HfO₂, less this stack's.", "check_against_measurements": "This method missed its check: for six elements, differences between mean shifts were 0.32 V off, where 0.25 was allowed and predicting no change gives 0.44. That supports a large change's direction, and not its size. The other quantities are unchecked. No measured shift was compared for V.", "limits": "There is no silicon channel, gate metal or fixed charge, and the layer was put at the interface by hand. The potentials have no explicit long-range electrostatics. PET-MAD's energies favour large dipoles more than r²SCAN's do, so it probably exaggerates differences between layers. The slab's free faces can set its gap. The melt's height is fixed by an assumed volume for each oxide, which the added thickness mostly repeats.", "note": "This is one small glass. Its step scatters from glass to glass by 0.6 to 1.2 V, depending on the layer, so only the mean of many is a prediction. A state's shares are as the DFT code divides it among the atoms, and another division would give other shares.", "zero_of_the_shifts": "The blank only adds HfO₂ to HfO₂, which should shift nothing, yet its vacuum step lies 0.26 ± 0.05 V from that of the stack with no layer, for an unknown cause. So the zero of these shifts is unsure by about that much, and those from the blank were mostly more negative than the measured ones.", "threshold_shift_of_all_cells_V": {"mean": -0.383, "standard_error": 0.068, "cells": 124, "mean_from_the_stack_with_no_layer": -0.123}, "r2SCAN": {"vacuum_step_hafnia_less_silica_eV": -0.848, "slab_gap_eV": 1.41, "highest_filled_state_shares": {"O": 0.94, "Si": 0.0, "Hf": 0.06, "V": 0.0, "Ta": 0.0}, "lowest_empty_state_shares": {"O": 0.25, "Si": 0.01, "Hf": 0.02, "V": 0.72, "Ta": 0.01}, "threshold_shift_V": -0.102, "largest_force_left_eV_per_angstrom": 0.113, "dopants": {"Ta": {"effective_coordination_number": 4.81, "oxygen_bond_angstrom": 1.947, "share_of_its_oxygens_on_Si": 0.0, "share_of_its_oxygens_on_Hf": 0.82}, "V": {"effective_coordination_number": 3.77, "oxygen_bond_angstrom": 1.722, "share_of_its_oxygens_on_Si": 0.26, "share_of_its_oxygens_on_Hf": 0.52}}, "Si_O_Si_bridges": 45, "oxygens_on_one_Si": 6, "O_O_bonds": 0}, "structure_from_the_learned_potentials": {"cell_angstrom": [10.5, 10.5, 30.0], "elements": "O O O O Si O O Si O O O Si O O Si O O Si O O O O O O O O O O Si O Si O Si O O Si O Si O O O O Si O Si O O Si O O Si Si Si O O Si O O O O O Si Si O Si Si O Si Si Si O O O O O O O O O O Hf Hf Hf Hf Hf O Hf O O Hf Hf O O O O O O O O Hf O O O Hf Hf O Hf O O Hf Hf O Hf O O Hf O O O O O O Hf O O Hf Hf Hf O O Hf Hf Hf O Hf O O O O O O O O O V O O V V V O O O Ta V O V O O O O O O O Ta O O O O O O O", "tags": "0100001010110000100011001011011001110111011010101010100011111110001101102121212122212111221212222211221212211112222121111221121121112222111112211111111111111111111111111111", "positions_angstrom": [[1.927, 1.31, 7.678], [6.893, 6.671, 12.293], [3.949, 4.829, 5.907], [0.362, 1.265, 5.557], [1.901, 1.433, 6.045], [4.692, 8.739, 5.423], [4.399, 3.08, 18.667], [2.369, 4.428, 6.037], [2.941, 3.283, 10.779], [0.579, 6.617, 7.48], [3.879, 6.926, 12.019], [4.007, 5.64, 13.06], [9.398, 4.539, 7.258], [5.057, 4.369, 8.107], [8.849, 8.543, 6.102], [2.846, 0.21, 5.531], [1.663, 1.387, 11.872], [0.757, 1.27, 8.794], [10.086, 7.746, 5.381], [2.122, 8.178, 5.902], [0.711, 9.422, 12.184], [8.741, 5.022, 11.74], [7.41, 8.107, 5.47], [7.438, 3.297, 8.483], [5.435, 2.867, 10.183], [5.612, 6.641, 6.716], [4.684, 8.016, 9.694], [2.971, 9.413, 11.176], [5.364, 5.053, 6.676], [0.703, 4.086, 11.818], [4.391, 2.967, 11.404], [6.166, 9.104, 7.541], [8.04, 3.655, 7.006], [10.079, 5.767, 9.339], [8.043, 7.079, 9.948], [9.382, 7.339, 9.053], [9.86, 1.13, 7.99], [1.318, 4.823, 14.702], [4.616, 1.427, 11.935], [0.65, 2.621, 9.694], [2.357, 2.89, 5.483], [10.227, 8.36, 9.97], [7.611, 5.955, 11.025], [6.804, 4.389, 6.195], [1.429, 2.828, 11.111], [1.598, 4.3, 7.492], [5.347, 9.323, 11.86], [5.981, 8.136, 6.233], [7.09, 0.658, 11.105], [1.528, 5.65, 5.282], [5.512, 0.288, 11.122], [9.491, 1.085, 6.403], [6.143, 3.915, 9.228], [8.904, 10.156, 5.951], [3.611, 9.394, 7.729], [0.962, 7.053, 5.963], [4.605, 4.243, 12.42], [0.04, 6.85, 12.05], [8.73, 8.938, 12.175], [1.126, 0.054, 9.762], [6.528, 5.107, 10.222], [10.146, 8.364, 11.608], [4.195, 8.338, 11.235], [8.875, 8.168, 7.676], [4.966, 9.235, 8.62], [0.256, 5.11, 7.996], [0.176, 1.309, 16.572], [10.224, 5.283, 12.337], [3.306, 9.262, 6.129], [1.656, 10.354, 11.28], [5.136, 0.068, 9.542], [8.444, 2.309, 6.182], [2.584, 6.604, 24.656], [2.291, 0.153, 21.049], [2.58, 1.355, 24.659], [7.638, 1.636, 16.239], [6.081, 9.044, 24.715], [2.42, 2.832, 20.661], [4.329, 1.394, 22.705], [5.976, 7.275, 16.857], [9.582, 5.233, 23.184], [4.332, 2.647, 24.289], [0.833, 7.896, 24.286], [6.366, 10.477, 15.523], [7.83, 7.897, 24.286], [7.85, 0.047, 19.148], [0.893, 6.908, 20.612], [9.585, 0.264, 21.06], [7.831, 1.397, 22.704], [0.832, 2.646, 24.287], [0.871, 1.604, 20.631], [2.582, 9.044, 24.718], [0.689, 0.263, 19.072], [0.833, 4.118, 22.898], [0.828, 1.395, 22.703], [2.582, 3.796, 24.716], [9.58, 6.601, 24.657], [7.829, 6.646, 22.702], [4.25, 5.53, 19.087], [2.466, 9.622, 19.383], [6.08, 6.603, 24.656], [9.582, 3.792, 24.71], [6.171, 8.02, 20.537], [2.584, 10.483, 23.19], [9.584, 9.502, 19.442], [6.081, 1.354, 24.659], [6.082, 5.233, 23.185], [4.596, 9.588, 15.23], [9.586, 2.892, 20.828], [7.832, 6.828, 20.538], [5.962, 4.3, 19.2], [7.831, 9.37, 22.899], [6.082, 10.483, 23.189], [9.582, 9.041, 24.71], [6.082, 3.795, 24.713], [7.773, 1.541, 20.638], [4.33, 6.644, 22.7], [8.196, 7.93, 18.667], [9.614, 3.826, 16.935], [3.014, 10.345, 17.411], [6.079, 5.573, 20.949], [4.331, 4.117, 22.899], [4.331, 7.895, 24.286], [5.878, 9.762, 17.436], [1.368, 5.475, 16.211], [7.832, 2.647, 24.287], [5.922, 9.743, 19.441], [4.303, 8.556, 16.819], [4.332, 9.368, 22.9], [2.487, 5.497, 20.925], [2.671, 4.046, 19.243], [4.313, 6.912, 20.558], [9.583, 10.482, 23.187], [0.836, 9.369, 22.9], [2.582, 5.232, 23.186], [7.831, 4.119, 22.897], [4.35, 0.582, 19.257], [7.879, 6.424, 15.151], [2.356, 7.708, 16.902], [9.701, 5.457, 20.937], [7.957, 5.285, 19.111], [9.582, 1.35, 24.659], [0.831, 6.644, 22.702], [0.774, 5.665, 18.832], [8.013, 3.009, 17.063], [2.57, 8.034, 20.796], [10.433, 5.189, 13.956], [3.89, 1.414, 17.718], [8.183, 0.164, 12.401], [0.754, 2.746, 16.746], [8.33, 2.666, 18.768], [5.042, 6.117, 14.234], [9.981, 7.293, 16.748], [7.82, 7.618, 16.76], [6.642, 6.887, 14.001], [9.404, 1.164, 12.312], [0.966, 6.815, 17.312], [6.447, 2.964, 20.491], [8.019, 9.277, 16.111], [2.443, 2.586, 17.427], [0.64, 3.147, 18.831], [6.672, 4.004, 17.183], [1.241, 3.238, 15.096], [4.213, 8.429, 18.989], [9.592, 4.168, 19.431], [6.281, 0.242, 21.122], [7.26, 0.501, 13.816], [2.592, 5.291, 13.806], [4.957, 1.476, 16.475], [6.511, 8.465, 14.229], [9.55, 8.021, 20.838], [0.813, 8.241, 18.947]]}, "structure_after_r2SCAN": {"cell_angstrom": [10.5, 10.5, 30.0], "elements": "O O O O Si O O Si O O O Si O O Si O O Si O O O O O O O O O O Si O Si O Si O O Si O Si O O O O Si O Si O O Si O O Si Si Si O O Si O O O O O Si Si O Si Si O Si Si Si O O O O O O O O O O Hf Hf Hf Hf Hf O Hf O O Hf Hf O O O O O O O O Hf O O O Hf Hf O Hf O O Hf Hf O Hf O O Hf O O O O O O Hf O O Hf Hf Hf O O Hf Hf Hf O Hf O O O O O O O O O V O O V V V O O O Ta V O V O O O O O O O Ta O O O O O O O", "tags": "0100001010110000100011001011011001110111011010101010100011111110001101102121212122212111221212222211221212211112222121111221121121112222111112211111111111111111111111111111", "positions_angstrom": [[1.927, 1.31, 7.678], [6.909, 6.625, 12.295], [3.949, 4.829, 5.907], [0.362, 1.265, 5.557], [1.901, 1.433, 6.045], [4.692, 8.739, 5.423], [4.487, 3.1, 18.655], [2.369, 4.428, 6.037], [2.97, 3.261, 10.78], [0.579, 6.617, 7.48], [3.91, 6.915, 12.015], [4.048, 5.638, 13.059], [9.398, 4.539, 7.258], [5.057, 4.369, 8.107], [8.849, 8.543, 6.102], [2.846, 0.21, 5.531], [1.693, 1.376, 11.865], [0.757, 1.27, 8.794], [10.086, 7.746, 5.381], [2.122, 8.178, 5.902], [0.733, 9.415, 12.168], [8.78, 5.012, 11.731], [7.41, 8.107, 5.47], [7.438, 3.297, 8.483], [5.457, 2.862, 10.182], [5.612, 6.641, 6.716], [4.703, 8.008, 9.687], [2.983, 9.39, 11.155], [5.364, 5.053, 6.676], [0.739, 4.078, 11.816], [4.421, 2.959, 11.409], [6.166, 9.104, 7.541], [8.04, 3.655, 7.006], [10.092, 5.76, 9.341], [8.071, 7.077, 9.958], [9.401, 7.334, 9.047], [9.86, 1.13, 7.99], [1.363, 4.825, 14.695], [4.655, 1.421, 11.942], [0.672, 2.619, 9.695], [2.357, 2.89, 5.483], [10.264, 8.346, 9.96], [7.639, 5.938, 11.02], [6.804, 4.389, 6.195], [1.457, 2.817, 11.109], [1.598, 4.3, 7.492], [5.353, 9.314, 11.862], [5.981, 8.136, 6.233], [7.109, 0.626, 11.099], [1.528, 5.65, 5.282], [5.528, 0.274, 11.121], [9.491, 1.085, 6.403], [6.147, 3.916, 9.223], [8.904, 10.156, 5.951], [3.611, 9.394, 7.729], [0.962, 7.053, 5.963], [4.635, 4.239, 12.418], [0.08, 6.841, 12.045], [8.759, 8.918, 12.164], [1.131, 0.051, 9.759], [6.552, 5.109, 10.206], [10.177, 8.349, 11.594], [4.214, 8.325, 11.228], [8.875, 8.168, 7.676], [4.966, 9.235, 8.62], [0.256, 5.11, 7.996], [0.294, 1.302, 16.553], [10.261, 5.275, 12.332], [3.306, 9.262, 6.129], [1.682, 10.346, 11.268], [5.13, 0.067, 9.545], [8.444, 2.309, 6.182], [2.685, 6.656, 24.64], [2.385, 0.187, 21.021], [2.681, 1.407, 24.643], [7.776, 1.613, 16.232], [6.183, 9.096, 24.699], [2.501, 2.868, 20.643], [4.43, 1.447, 22.689], [6.067, 7.279, 16.868], [9.684, 5.285, 23.169], [4.433, 2.7, 24.273], [0.934, 7.949, 24.27], [6.471, 10.488, 15.534], [7.932, 7.949, 24.27], [7.949, 0.041, 19.142], [0.997, 6.927, 20.602], [9.692, 0.292, 21.036], [7.932, 1.449, 22.688], [0.934, 2.699, 24.271], [0.968, 1.623, 20.613], [2.684, 9.097, 24.702], [0.784, 0.276, 19.05], [0.935, 4.17, 22.882], [0.929, 1.448, 22.687], [2.684, 3.848, 24.7], [9.682, 6.653, 24.641], [7.93, 6.699, 22.686], [4.354, 5.558, 19.083], [2.55, 9.641, 19.37], [6.182, 6.656, 24.641], [9.684, 3.845, 24.694], [6.284, 8.039, 20.512], [2.686, 10.535, 23.174], [9.682, 9.512, 19.428], [6.183, 1.407, 24.643], [6.183, 5.286, 23.17], [4.708, 9.606, 15.225], [9.691, 2.928, 20.833], [7.934, 6.835, 20.52], [6.055, 4.311, 19.183], [7.933, 9.422, 22.883], [6.183, 10.536, 23.173], [9.684, 9.093, 24.694], [6.184, 3.847, 24.697], [7.88, 1.554, 20.624], [4.431, 6.697, 22.684], [8.298, 7.914, 18.645], [9.714, 3.833, 16.904], [3.117, 10.363, 17.387], [6.182, 5.597, 20.925], [4.433, 4.17, 22.883], [4.433, 7.948, 24.271], [5.974, 9.778, 17.435], [1.448, 5.472, 16.199], [7.934, 2.7, 24.271], [6.017, 9.763, 19.437], [4.393, 8.584, 16.81], [4.433, 9.42, 22.884], [2.593, 5.532, 20.908], [2.78, 4.066, 19.227], [4.414, 6.94, 20.546], [9.685, 10.535, 23.171], [0.937, 9.422, 22.884], [2.684, 5.285, 23.17], [7.933, 4.172, 22.882], [4.434, 0.613, 19.248], [7.945, 6.392, 15.137], [2.464, 7.699, 16.908], [9.809, 5.485, 20.912], [8.067, 5.27, 19.099], [9.684, 1.403, 24.643], [0.932, 6.696, 22.686], [0.872, 5.668, 18.812], [8.135, 2.991, 17.055], [2.664, 8.067, 20.783], [10.473, 5.186, 13.951], [3.986, 1.432, 17.703], [8.225, 0.144, 12.378], [0.849, 2.746, 16.73], [8.49, 2.631, 18.741], [5.074, 6.113, 14.239], [10.085, 7.299, 16.73], [7.913, 7.592, 16.747], [6.692, 6.853, 14.01], [9.443, 1.144, 12.24], [1.061, 6.819, 17.311], [6.576, 2.986, 20.454], [8.104, 9.254, 16.11], [2.549, 2.596, 17.392], [0.735, 3.145, 18.788], [6.777, 3.967, 17.189], [1.302, 3.236, 15.064], [4.308, 8.462, 18.985], [9.707, 4.18, 19.42], [6.373, 0.283, 21.098], [7.332, 0.508, 13.804], [2.624, 5.296, 13.783], [5.067, 1.503, 16.47], [6.595, 8.433, 14.201], [9.646, 8.046, 20.826], [0.909, 8.232, 18.919]]}, "run_times": ["melt and quench of 2 cells with the learned potential PET-MAD, 64 runs (172 atoms): 4,335 to 5,712 s each on 4 vCPUs (AMD EPYC).", "r²SCAN relaxation, 128 runs (172 atoms): 114 to 1,247 s each on 16 vCPUs (AMD EPYC, Intel Xeon).", "HSE06 single point, 4 runs (172 atoms): 740 to 2,369 s each on 16 vCPUs (AMD EPYC, Intel Xeon)."]}